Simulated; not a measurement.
{"formula": "CdSe", "space_group": "P6_3mc", "property": "point defect", "of": {"defect": "In on Cd's site", "site": ["Cd", "2b", "1/3", "2/3", 0.2501]}, "method": {"name": "r²SCAN+rVV10 supercell at one k-point, searched from several starting structures in PBEsol, corrected for its size, and set against HSE06's band edges", "program": "VASP 6.6.1, with our DFT code for the band edges and the permittivity, and pydefect 0.10.1 for the correction", "known_error": "Twenty donors' levels were 0.15 eV from measured ones on average, but the seven deeper than 0.1 eV were 0.4 off and the worst 1.4; formation energies were 0.5 eV off for Schottky and Frenkel pairs, nearly all in halides, and a like calculation of neutral oxygen vacancies was 0.8 eV off."}, "notes": ["Charges from +1 to −1 were calculated, in a supercell of 56 atoms whose images lie 11.4 Å apart. There, at one mean-value k-point, away from Γ, VASP relaxed eleven defect structures with PBEsol, and then, with r²SCAN+rVV10, the best at each charge that the defect held. A relaxation stops, often at its first step in the second functional, once it is predicted to gain under 4 meV more in the first or 8 meV in the second, and that gain is counted. One that runs out of steps may have up to 50 meV left. The size correction (after Kumagai and Oba) uses a static permittivity of 9.7 to 9.9 by axis. Of two sites it is on the one that is lowest at a charge of +1, by 0.00 eV in PBEsol. Its other charges were started only there, and on another site its levels may differ.", "Only the nearest neighbours are listed, so longer bonds may be left out.", "The remaining notes are on the crystal's structure and ground state.", "A crystal with this formula and space group has been made, but this one began from another, predicted structure, and needn't have the same arrangement of atoms."], "caution": "Some of these results are doubtful; see the notes after them.", "values": {"host_band_gap_eV": 1.55, "stable_charges": [1, 0], "transition_levels": [{"charges": "+1/0", "above_valence_band_eV": 1.54, "below_conduction_band_eV": 0.02, "kind": "shallow donor"}], "formation_energy_with_fermi_level_at_valence_band_top_eV": {"+1": -1.24, "0": 0.3}, "formation_energy_with_fermi_level_in_mid_gap_eV": -0.46, "growth_for_these_energies": {"favours_the_defect": "most", "chemical_potentials_from_elements_at_0_K_eV": {"In": 0.0, "Cd": -0.14}, "in_equilibrium_with": ["solid InSe from the Materials Project"]}}, "structure": {"cell": {"a": 4.316, "c": 14.081}, "sites": [["Cd", "2a", 0, 0, 0], ["Cd", "2b", "1/3", "2/3", 0.2501], ["Se", "2a", 0, 0, 0.1877], ["Se", "2b", "1/3", "2/3", 0.4379]], "relaxed_in": "r²SCAN+rVV10", "starting_structure": "a calculated one from the Open Quantum Materials Database"}, "ground_state": {"method": "r²SCAN+rVV10", "program": "our DFT code", "energy_above_hull_meV_per_atom": 0, "magnetic_order": "none"}, "notes_on_the_results": {"notes": ["Aligned by the mean electrostatic potential, HSE06's valence-band top lies 0.27 eV below r²SCAN+rVV10's, and its conduction-band bottom 0.24 eV above r²SCAN+rVV10's, whose gap is 1.04 eV with the supercell's settings. Unless it is said below, a deep level stays put while those edges move, so its depth changes by that edge's shift.", "The level (+1/0) is shallow: no deeper state of its electron was found by a search that began in PBEsol, and a hydrogen-like model with a calculated band mass of 0.11 free-electron masses binds it by roughly 0.016 eV.", "At a charge of +1, it has 4 Se at 2.60 Å, where Cd had 4 Se at 2.64 Å.", "At a charge of −1 the extra electrons spread widely from each of the search's usual starting structures that settled in PBEsol, whose conduction band lies too low. So four distorted starting structures were relaxed again at a k-point where that band lies 0.90 eV higher. The lowest structure that kept those electrons localised was relaxed in r²SCAN+rVV10 at the usual k-point, and kept them there too.", "With the Fermi level at the valence-band top, the formation energy is 3.12 eV at a charge of −1. By these runs that charge is never stable, and in a larger cell the defect may not keep it.", "With the Fermi level less than 1.24 eV above the valence-band top its energy is below zero, so it would form until it had pushed the Fermi level back.", "The remaining notes are on the crystal's structure and ground state.", "At its size, the gap in r²SCAN+rVV10 is typically 20 to 40% too narrow, by our tests, and can be under half the real one."]}, "run_times": {"this_property": ["Our DFT code, r²SCAN single point, 2 runs (8 atoms): 8 s (54 k-points) and 14 s (243 k-points) on 4 vCPUs (AMD EPYC).", "Our DFT code, r²SCAN single point with band energies, 3 runs (8 atoms): from 9 s (54 k-points, bands at 3 k-points) to 13 s (54 k-points, bands at 46 k-points) on 4 vCPUs (AMD EPYC), summing to 34 s.", "Our DFT code, HSE06 single point (8 atoms, 98 k-points): 45 s on 16 vCPUs (AMD EPYC).", "Our DFT code, r²SCAN DFPT Γ-point phonons, permittivity and Born charges with their ground state (8 atoms, 147 k-points, 400-point k-mesh for the density and further k-points of its own for the field's response): 86 s on 16 vCPUs (AMD EPYC).", "pydefect, finite-size charge corrections, 14 runs: 2 to 3 s each on 4 vCPUs, summing to 31 s.", "Its runs, timed or not, include those on the perfect crystal, and any on an element, but not those behind its hull of competing phases."]}}